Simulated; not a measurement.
{"material": "Pm-3m ZrIr₃(100) on Fm-3m Ni(100)", "family": "joints between two conductors", "design": {"substrate": "Ni", "film": "ZrIr3", "fit": 1}, "method": "One abrupt interface between two stoichiometric slabs in vacuum, at 0 K, with the film strained to the substrate. Indices are on the axes of each space group's standard setting. Each crystal was relaxed beforehand in r²SCAN+rVV10 in VASP. The learned potential PET-MAD ranked its faces and endings, and with D3 chose the arrangement, and but for magnetic metals and some other magnets set the film's thinning and inner displacements and each slab's far face, which DFT holds as they are. r²SCAN+rVV10 in our DFT code (PAW, 480 eV, dipole correction) relaxed up to 6 Å on each side of the interface, and the same atoms of each slab alone, for up to three pairs of endings. The values are those of the pair with the highest work of separation less the cost of its two cuts, which is the potential's less what the bare slabs gain in DFT.", "check_against_measurements": {"summary": "The works were compared with published values for 30 pairs. The 6 pairs of solid elements, whose values rest on estimated surface energies, were 0.27 J/m² off (root mean square), but the 24 of a metal on a carbide, nitride or boride, mostly measured as liquid drops and then raised by 28% (the median by which the solid metals' calculated surface energies exceed their liquids' measured surface tensions), were 1.3 J/m² too high on average, and their differences hardly beat predicting none (1.15 against 1.26 J/m²). The work functions of 41 faces, nearly all of elements, were 0.31 eV off, and 0.11 eV too low on average. Works between other compounds, and the distance, are unchecked. About a fifth of the library was added after this comparison: most of its magnets, ordered alloys and semimetals, every crystal of over 24 atoms, and those with Pr, Nd or a noble gas.", "properties": {"work of separation": {"bar": "missed, with an error in a change of 1.18 J/m², against a bar of 0.45 and 1.44 for predicting no change", "least_change_taken_as_resolved": "1.45 J/m²"}, "contact potential": {"bar": "missed, with an error in a change of 0.41 eV, against a bar of 0.30 and 0.82 for predicting no change", "least_change_taken_as_resolved": "0.45 eV"}}}, "warnings": ["Nothing tests how far the two crystals would react in time, or whether this interface could be grown. Other faces, endings or oxygen contents can give very different values."], "substrate": {"formula": "Ni", "space_group": "Fm-3m", "lattice_lengths_A": [3.469, 3.469, 3.469], "face": "(100)", "cells_in_the_ending": 1, "outer_planes_before_relaxing": "Ni, Ni at 1.7 Å", "bare_work_function_eV": 5.05}, "film": {"formula": "ZrIr3", "space_group": "Pm-3m", "lattice_lengths_A": [3.943, 3.943, 3.943], "face": "(100)", "cells_in_the_ending": 1, "outer_planes_before_relaxing": "Ir₂, ZrIr at 2.0 Å", "on_the_relaxed_bare_face": "each element's outermost atom lies at a depth of 0.0 Å for Ir and 2.1 Å for Zr", "note": "The lattice lengths are the unstrained crystal's, and the bare levels the strained film's.", "bare_work_function_eV": 5.03}, "fit": "2 cells of ZrIr₃(100) on 5 of Ni(100), with [01-1] along [01-3], in 30.1 Å² and 59 atoms; the film is strained by −1.6% and −1.6% in the plane and +1.4% along its normal", "values": {"work_of_separation_J_per_m2": 4.99, "shortest_distance_across_A": 2.42, "contact_potential_eV": -0.03}, "standard_errors": {}, "definitions": {"work_of_separation_J_per_m2": "The energy to part the interface into two relaxed slabs, with the film still strained.", "shortest_distance_across_A": "The shortest distance between an atom of the substrate and one of the film.", "contact_potential_eV": "The film's work function less the substrate's, on the bare faces that join."}, "search": ["the learned potential PET-MAD, with D3's dispersion, relaxed 32 placings of 2 pairs of endings, and has a work of separation of 5.57 J/m² for this one", "ZrIr₃ ends, before relaxing and in one cell of its face, in Ir₂, ZrIr at 2.0 Å", "in the search, ferromagnetic Ni kept its bulk's structure throughout"], "other_endings": ["in the same DFT with ZrIr₃ ending in ZrIr, Ir₂ at 2.0 Å, which ranks 0.25 J/m² behind: contact potential −0.29 eV and work of separation 4.73 J/m², with a bare work function of 4.77 eV for ZrIr₃ and Ir–Ni nearest across (its joined cell's furthest atom, of Ir, moved 0.13 Å)"], "bonding": "shortest distance across 2.42 Å (Ir–Ni, the film's atom first); contacts within 1.17 times their covalent radii and 0.7 Å of both atoms' shortest: Ir–Ni 49.9 per nm² at 2.42–3.02 Å", "structure": {"cell_A": [[2.453, 4.906, 0.0], [-4.906, 2.453, 0.0], [0.0, 0.0, 35.84]], "symbols": "Ni Ni Ni Ni Ni Ni Ni Ni Ni Ni Ni Ni Ni Ni Ni Ni Ni Ni Ni Ni Ni Ni Ni Ni Ni Ni Ni Ni Ni Ni Ni Ni Ni Ni Ni Zr Ir Ir Ir Zr Ir Ir Ir Zr Ir Ir Ir Zr Ir Ir Ir Zr Ir Ir Ir Zr Ir Ir Ir", "substrate_atoms": 35, "positions_from_the_learned_potential_A": [[-2.45, 2.45, 6.67], [-1.23, 3.68, 8.4], [-2.45, 2.45, 10.14], [-1.23, 3.68, 11.87], [-2.45, 2.45, 13.6], [-1.23, 3.68, 15.34], [-2.45, 2.45, 17.07], [-2.45, 4.91, 6.67], [-1.23, 6.13, 8.4], [-2.45, 4.91, 10.14], [-1.23, 6.13, 11.87], [-2.45, 4.91, 13.6], [-1.23, 6.13, 15.34], [-2.45, 4.91, 17.07], [0.0, 0.0, 6.67], [-3.68, 3.68, 8.4], [0.0, 0.0, 10.14], [-3.68, 3.68, 11.87], [0.0, 0.0, 13.6], [-3.68, 3.68, 15.34], [0.0, 0.0, 17.07], [0.0, 2.45, 6.67], [1.23, 3.68, 8.4], [0.0, 2.45, 10.14], [1.23, 3.68, 11.87], [0.0, 2.45, 13.6], [1.23, 3.68, 15.34], [0.0, 2.45, 17.07], [0.0, 4.91, 6.67], [-1.23, 1.23, 8.4], [0.0, 4.91, 10.14], [-1.23, 1.23, 11.87], [0.0, 4.91, 13.6], [-1.23, 1.23, 15.34], [0.0, 4.91, 17.07], [-0.42, 2.89, 29.17], [-2.87, 4.11, 29.11], [1.42, 3.5, 27.18], [0.2, 1.04, 27.18], [-0.42, 2.89, 25.15], [-2.87, 4.11, 25.19], [1.43, 3.48, 23.18], [0.18, 1.03, 23.17], [-0.45, 2.78, 21.13], [-2.83, 4.21, 21.26], [1.46, 3.66, 19.14], [-3.64, 3.52, 18.88], [-1.64, 6.57, 29.17], [0.81, 5.34, 29.11], [-2.26, 2.27, 27.18], [-1.03, 4.72, 27.18], [-1.65, 6.57, 25.15], [0.81, 5.34, 25.19], [-2.27, 2.28, 23.16], [-1.02, 4.73, 23.19], [-1.56, 6.67, 21.07], [0.76, 5.24, 21.26], [-1.37, 1.36, 18.9], [-1.11, 4.6, 19.23]], "relaxed_positions_A": [[-2.45, 2.45, 6.67], [-1.23, 3.68, 8.4], [-2.45, 2.45, 10.14], [-1.23, 3.68, 11.87], [-2.46, 2.46, 13.61], [-1.23, 3.69, 15.32], [-2.49, 2.49, 17.0], [-2.45, 4.91, 6.67], [-1.23, 6.13, 8.4], [-2.45, 4.91, 10.14], [-1.23, 6.13, 11.87], [-2.46, 4.91, 13.6], [-1.25, 6.14, 15.33], [-2.46, 4.92, 17.07], [0.0, 0.0, 6.67], [-3.68, 3.68, 8.4], [0.0, 0.0, 10.14], [-3.68, 3.68, 11.87], [0.0, 0.01, 13.6], [-3.71, 3.71, 15.33], [-0.04, 0.02, 17.06], [0.0, 2.45, 6.67], [1.23, 3.68, 8.4], [0.0, 2.45, 10.14], [1.23, 3.68, 11.87], [-0.01, 2.46, 13.59], [1.21, 3.68, 15.32], [-0.02, 2.53, 17.16], [0.0, 4.91, 6.67], [-1.23, 1.23, 8.4], [0.0, 4.91, 10.14], [-1.23, 1.23, 11.87], [-0.0, 4.92, 13.61], [-1.23, 1.25, 15.32], [-0.0, 4.92, 17.0], [-0.38, 2.84, 29.21], [-2.83, 4.07, 29.14], [1.46, 3.46, 27.22], [0.23, 1.0, 27.22], [-0.38, 2.84, 25.19], [-2.84, 4.07, 25.23], [1.46, 3.45, 23.2], [0.22, 0.99, 23.19], [-0.42, 2.73, 21.16], [-2.8, 4.17, 21.27], [1.53, 3.69, 19.15], [-3.69, 3.52, 18.9], [-1.61, 6.52, 29.21], [0.85, 5.3, 29.14], [-2.22, 2.23, 27.22], [-0.99, 4.68, 27.22], [-1.61, 6.52, 25.19], [0.84, 5.3, 25.23], [-2.23, 2.24, 23.19], [-0.99, 4.69, 23.2], [-1.52, 6.62, 21.1], [0.79, 5.2, 21.26], [-1.47, 1.4, 18.91], [-1.1, 4.47, 19.21]], "largest_force_eV_per_A": 0.05}, "run_times": ["structure search with the learned potential PET-MAD and D3 (59 atoms): 104 s on 16 vCPUs (AMD EPYC).", "r²SCAN+rVV10 relaxation of a slab in our DFT code (59 atoms): 2,460 s on 16 vCPUs (AMD EPYC).", "r²SCAN+rVV10 single point of a slab in our DFT code, 5 runs (24 to 59 atoms): 23 to 787 s each on 16 vCPUs (AMD EPYC, Intel Xeon).", "r²SCAN+rVV10 relaxation of a slab in our DFT code, 4 runs (24 to 59 atoms): 18 to 384 s each on 16 vCPUs (AMD EPYC, Intel Xeon)."]}